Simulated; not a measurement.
{"material": "amorphous SiO₂/largely crystalline HfO₂ with an oxide layer of 50% Dy and 50% Ta", "family": "dipole layers between amorphous silica and largely crystalline hafnia", "design": {"dopant": "Ta", "codopant": "Dy", "share": 50}, "added_cations_1e14_per_cm2": {"Dy": 3.63, "Ta": 3.63}, "method": "Learned potentials made this structure. NEP89 quenched the two films, and PET-MAD relaxed them, and then, with every mass set to 25 u, melted the middle of the stack at 5000 K, held it at 3200 K for 4.5 ps, cooled it to 1400 K in 9 ps and then to 100 K, and relaxed it. r²SCAN in our DFT code at 500 eV (PAW, Γ point, dipole correction) then relaxed it for up to 12 steps, towards 0.12 eV/Å. Atoms tagged 0 stayed where the potentials put them, and those tagged 2 moved as one body. The undoped stacks' and crystalline oxides' values were calculated beforehand in our DFT code, with the same PAW files. A threshold shift is the vacuum step of a blank, which is the same stack with a layer of HfO₂, less this stack's. The learned potential is poor for open 4f shells, so it melted Y in place of Dy, and only the DFT relaxation tells the two apart. There Dy is trivalent, with its 4f electrons held in the core, so their levels are left out of the gap.", "check_against_measurements": "This method missed its check: for six elements, differences between mean shifts were 0.32 V off, where 0.25 was allowed and predicting no change gives 0.44. That supports a large change's direction, and not its size. The other quantities are unchecked. Measured with Dy alone, in other stacks: about −0.25 V from a 1 nm cap, of which an unknown share reached the interface (Van Elshocht et al., Journal of Vacuum Science and Technology B 27, 209, 2009).", "limits": "There is no silicon channel, gate metal or fixed charge, and the layer was put at the interface by hand. The potentials have no explicit long-range electrostatics. PET-MAD's energies favour large dipoles more than r²SCAN's do, so it probably exaggerates differences between layers. The slab's free faces can set its gap. The melt's height is fixed by an assumed volume for each oxide, which the added thickness mostly repeats.", "note": "This is one small glass. Its step scatters from glass to glass by 0.6 to 1.2 V, depending on the layer, so only the mean of many is a prediction. A state's shares are as our DFT code divides it among the atoms, and another division would give other shares.", "caution": "Some of these results are doubtful; see the notes after them.", "zero_of_the_shifts": "The blank only adds HfO₂ to HfO₂, which should shift nothing, yet its vacuum step lies 0.26 ± 0.05 V from that of the stack with no layer, for an unknown cause. So the zero of these shifts is unsure by about that much, and those from the blank were mostly more negative than the measured ones. This layer's mean shift is negative from the blank and positive from the stack with no layer, so the calculation doesn't show which way it moves a threshold.", "threshold_shift_of_all_cells_V": {"mean": -0.116, "standard_error": 0.074, "cells": 128, "mean_from_the_stack_with_no_layer": 0.149}, "r2SCAN": {"vacuum_step_hafnia_less_silica_eV": -1.304, "slab_gap_eV": 4.162, "highest_filled_state_shares": {"O": 0.95, "Si": 0.01, "Hf": 0.02, "Ta": 0.01, "Dy": 0.01}, "lowest_empty_state_shares": {"O": 0.38, "Si": 0.0, "Hf": 0.17, "Ta": 0.44, "Dy": 0.01}, "threshold_shift_V": -0.066, "largest_force_left_eV_per_angstrom": 0.072, "dopants": {"Dy": {"effective_coordination_number": 4.33, "oxygen_bond_angstrom": 2.226, "share_of_its_oxygens_on_Si": 0.5, "share_of_its_oxygens_on_Hf": 0.31}, "Ta": {"effective_coordination_number": 5.01, "oxygen_bond_angstrom": 1.933, "share_of_its_oxygens_on_Si": 0.21, "share_of_its_oxygens_on_Hf": 0.58}}, "Si_O_Si_bridges": 41, "oxygens_on_one_Si": 14, "O_O_bonds": 0}, "structure_from_the_learned_potentials": {"cell_angstrom": [10.5, 10.5, 29.0], "elements": "O O Si O O O O Si Si O O Si O O O Si O O Si Si Si O O Si O O O Si O O Si Si O O O O O Si Si O O O Si Si O O Si O O Si O O O O O O O O O Si O Si Si O O O O Si Si O O Si Hf O O O Hf Hf O O O Hf O Hf O Hf Hf O O Hf Hf O O O O Hf O O O O Hf Hf O Hf Hf O O O O O O O O O Hf Hf Hf Hf O O O O O Hf O O Hf O O O O Hf O O O Hf Hf O O O Hf O O O Ta Ta Dy Dy O O O O O O O O O Ta O O Dy O Dy O O O O Ta", "tags": "100010111010110001101101111100110011101101010001000101011110010100001000112212121111212222222122211212122112112211121222122111111112122211221221111111111111111111111111", "positions_angstrom": [[10.358, 3.328, 10.531], [0.514, 7.755, 7.83], [7.578, 5.099, 5.868], [5.448, 2.96, 7.223], [0.783, 1.742, 14.78], [6.96, 9.418, 5.651], [5.189, 0.075, 13.745], [3.652, 3.95, 11.114], [2.775, 0.459, 9.323], [1.35, 4.02, 5.284], [5.872, 9.237, 11.151], [0.034, 3.964, 6.268], [1.411, 1.19, 9.792], [3.988, 5.772, 17.074], [3.249, 5.728, 5.514], [6.077, 6.374, 8.122], [7.47, 6.648, 5.295], [9.974, 5.924, 9.648], [0.976, 2.232, 10.971], [3.808, 7.034, 6.278], [9.664, 4.795, 10.821], [2.362, 3.008, 11.299], [5.039, 7.69, 5.45], [3.263, 4.446, 16.539], [1.403, 7.468, 11.52], [8.159, 9.549, 9.962], [8.022, 4.679, 10.782], [7.028, 5.928, 11.032], [6.71, 7.757, 7.555], [0.316, 5.029, 7.46], [7.896, 0.482, 9.162], [4.253, 8.989, 11.166], [4.504, 6.445, 7.652], [2.979, 3.756, 7.355], [6.629, 2.247, 16.422], [3.694, 10.441, 10.605], [7.916, 7.312, 11.32], [4.164, 3.02, 8.18], [7.48, 8.909, 11.295], [0.506, 1.309, 12.221], [4.05, 3.232, 5.032], [2.005, 6.148, 9.218], [5.555, 2.891, 5.616], [1.024, 0.639, 13.617], [9.461, 0.794, 8.462], [3.743, 1.508, 8.588], [9.966, 0.881, 6.933], [7.256, 1.436, 10.295], [0.534, 10.145, 6.62], [2.902, 4.169, 5.764], [2.411, 9.718, 8.36], [6.158, 6.229, 9.707], [6.595, 4.036, 5.104], [10.046, 5.384, 12.254], [0.008, 2.388, 6.656], [4.103, 3.965, 15.17], [3.431, 8.986, 15.26], [3.248, 5.48, 11.427], [3.742, 7.78, 10.264], [0.559, 6.25, 8.471], [9.084, 4.483, 5.703], [3.756, 9.795, 13.908], [1.488, 8.949, 7.274], [4.362, 3.74, 9.649], [8.576, 0.774, 6.123], [6.12, 1.372, 5.441], [6.996, 5.216, 7.404], [7.029, 0.372, 6.377], [2.524, 6.744, 10.648], [2.605, 8.134, 6.388], [6.599, 0.377, 8.002], [6.583, 7.89, 5.931], [10.352, 8.857, 15.823], [3.141, 9.125, 20.308], [6.574, 5.673, 23.96], [1.656, 0.425, 22.154], [4.474, 7.604, 16.324], [2.766, 9.172, 22.436], [6.026, 8.917, 16.244], [9.432, 3.923, 21.956], [8.929, 1.249, 17.982], [1.917, 1.946, 18.774], [3.102, 5.653, 20.256], [9.633, 3.951, 19.818], [4.132, 2.175, 23.925], [7.096, 8.864, 18.008], [0.18, 0.422, 23.542], [4.186, 0.426, 21.96], [9.381, 2.175, 23.916], [2.769, 2.175, 22.445], [8.016, 5.672, 22.433], [9.379, 5.678, 23.912], [6.576, 9.168, 23.961], [2.956, 2.428, 20.351], [1.323, 2.173, 23.968], [5.431, 0.419, 23.545], [4.183, 3.922, 21.961], [8.181, 2.192, 20.294], [8.393, 7.117, 18.197], [6.902, 3.92, 22.154], [4.312, 3.983, 19.783], [5.43, 7.42, 23.539], [8.642, 9.216, 19.882], [5.43, 3.921, 23.546], [8.018, 2.172, 22.438], [8.324, 5.65, 20.37], [0.053, 5.538, 19.01], [1.653, 3.923, 22.155], [5.736, 8.882, 19.884], [0.714, 0.07, 16.829], [9.43, 7.422, 21.949], [6.902, 0.421, 22.151], [0.294, 2.37, 20.05], [3.456, 8.136, 18.07], [6.974, 5.584, 18.757], [0.178, 3.923, 23.544], [4.353, 7.326, 19.812], [2.766, 5.674, 22.439], [1.322, 5.675, 23.962], [9.434, 0.426, 21.954], [8.528, 9.206, 16.446], [4.18, 7.42, 21.955], [6.575, 2.169, 23.965], [4.72, 0.159, 19.804], [0.89, 0.161, 19.331], [0.569, 2.91, 17.536], [9.52, 0.625, 19.821], [5.858, 7.161, 18.034], [5.431, 2.094, 19.901], [0.876, 8.158, 19.772], [8.317, 4.009, 18.304], [0.178, 7.422, 23.536], [3.218, 3.431, 17.901], [1.649, 7.423, 22.144], [4.133, 9.171, 23.911], [8.016, 9.172, 22.431], [6.957, 2.246, 18.491], [6.81, 4.54, 14.644], [6.9, 7.422, 22.143], [1.324, 9.17, 23.961], [9.64, 7.267, 19.791], [9.382, 9.173, 23.906], [4.131, 5.675, 23.916], [9.316, 3.563, 15.717], [7.669, 2.851, 15.06], [5.178, 4.92, 13.851], [10.158, 7.425, 12.728], [10.44, 5.394, 16.635], [7.985, 9.378, 12.756], [3.767, 8.726, 12.667], [5.821, 3.988, 18.342], [3.215, 0.354, 18.414], [6.372, 0.264, 18.419], [6.059, 5.724, 12.285], [8.727, 1.105, 15.263], [0.284, 9.698, 13.963], [4.699, 3.468, 12.296], [10.229, 1.674, 16.375], [7.111, 1.949, 13.497], [1.784, 4.821, 16.054], [5.828, 1.455, 11.895], [2.621, 0.401, 13.545], [7.168, 10.12, 14.706], [0.909, 7.985, 17.255], [5.616, 5.688, 20.203], [10.127, 7.064, 14.949], [4.776, 6.545, 14.569], [1.853, 9.143, 18.536]]}, "structure_after_r2SCAN": {"cell_angstrom": [10.5, 10.5, 29.0], "elements": "O O Si O O O O Si Si O O Si O O O Si O O Si Si Si O O Si O O O Si O O Si Si O O O O O Si Si O O O Si Si O O Si O O Si O O O O O O O O O Si O Si Si O O O O Si Si O O Si Hf O O O Hf Hf O O O Hf O Hf O Hf Hf O O Hf Hf O O O O Hf O O O O Hf Hf O Hf Hf O O O O O O O O O Hf Hf Hf Hf O O O O O Hf O O Hf O O O O Hf O O O Hf Hf O O O Hf O O O Ta Ta Dy Dy O O O O O O O O O Ta O O Dy O Dy O O O O Ta", "tags": "100010111010110001101101111100110011101101010001000101011110010100001000112212121111212222222122211212122112112211121222122111111112122211221221111111111111111111111111", "positions_angstrom": [[10.417, 3.4, 10.413], [0.514, 7.755, 7.83], [7.578, 5.099, 5.868], [5.448, 2.96, 7.223], [1.158, 1.984, 14.52], [6.96, 9.418, 5.651], [5.383, 0.189, 13.471], [3.687, 4.045, 11.078], [2.798, 0.45, 9.307], [1.35, 4.02, 5.284], [5.97, 9.139, 11.02], [0.034, 3.964, 6.268], [1.443, 1.22, 9.724], [4.33, 6.078, 16.944], [3.249, 5.728, 5.514], [6.077, 6.374, 8.122], [7.47, 6.648, 5.295], [9.971, 5.978, 9.638], [1.03, 2.311, 10.855], [3.808, 7.034, 6.278], [9.706, 4.827, 10.79], [2.41, 3.082, 11.209], [5.039, 7.69, 5.45], [3.517, 4.817, 16.372], [1.438, 7.555, 11.406], [8.23, 9.556, 9.878], [8.068, 4.674, 10.749], [7.128, 5.969, 10.947], [6.71, 7.757, 7.555], [0.316, 5.029, 7.46], [7.915, 0.489, 9.128], [4.354, 8.982, 11.054], [4.504, 6.445, 7.652], [2.979, 3.756, 7.355], [6.971, 2.508, 16.111], [3.78, 10.44, 10.533], [8.051, 7.319, 11.208], [4.164, 3.02, 8.18], [7.572, 8.906, 11.199], [0.541, 1.412, 12.096], [4.05, 3.232, 5.032], [2.017, 6.13, 9.181], [5.555, 2.891, 5.616], [1.256, 0.803, 13.418], [9.461, 0.794, 8.462], [3.743, 1.508, 8.588], [9.966, 0.881, 6.933], [7.293, 1.452, 10.248], [0.534, 10.145, 6.62], [2.902, 4.169, 5.764], [2.411, 9.718, 8.36], [6.183, 6.237, 9.686], [6.595, 4.036, 5.104], [10.089, 5.41, 12.223], [0.008, 2.388, 6.656], [4.317, 4.16, 15.077], [3.628, 9.252, 15.104], [3.277, 5.567, 11.382], [3.781, 7.805, 10.145], [0.559, 6.25, 8.471], [9.084, 4.483, 5.703], [3.939, 9.942, 13.691], [1.488, 8.949, 7.274], [4.42, 3.755, 9.632], [8.576, 0.774, 6.123], [6.12, 1.372, 5.441], [6.996, 5.216, 7.404], [7.029, 0.372, 6.377], [2.558, 6.801, 10.567], [2.605, 8.134, 6.388], [6.599, 0.377, 8.002], [6.583, 7.89, 5.931], [10.616, 9.086, 15.637], [3.529, 9.484, 19.99], [7.0, 6.015, 23.629], [2.081, 0.767, 21.823], [4.782, 7.895, 16.091], [3.192, 9.514, 22.105], [6.3, 9.246, 15.976], [9.858, 4.266, 21.625], [9.266, 1.576, 17.667], [2.261, 2.278, 18.468], [3.495, 5.992, 19.949], [10.011, 4.291, 19.505], [4.558, 2.517, 23.594], [7.42, 9.201, 17.726], [0.605, 0.764, 23.21], [4.611, 0.768, 21.629], [9.806, 2.517, 23.585], [3.195, 2.517, 22.114], [8.442, 6.015, 22.102], [9.805, 6.02, 23.581], [7.001, 9.51, 23.63], [3.362, 2.707, 20.027], [1.749, 2.515, 23.637], [5.856, 0.762, 23.214], [4.608, 4.264, 21.63], [8.573, 2.559, 19.954], [8.763, 7.458, 17.87], [7.327, 4.263, 21.822], [4.696, 4.312, 19.456], [5.855, 7.762, 23.208], [9.004, 9.559, 19.565], [5.856, 4.263, 23.215], [8.444, 2.514, 22.107], [8.714, 5.99, 20.035], [0.442, 5.872, 18.717], [2.078, 4.265, 21.824], [6.092, 9.235, 19.55], [0.978, 0.349, 16.528], [9.855, 7.764, 21.618], [7.328, 0.764, 21.82], [0.672, 2.713, 19.732], [3.787, 8.452, 17.795], [7.354, 5.922, 18.43], [0.603, 4.265, 23.213], [4.735, 7.64, 19.496], [3.192, 6.017, 22.108], [1.748, 6.018, 23.631], [9.86, 0.769, 21.623], [8.804, 9.578, 16.177], [4.606, 7.762, 21.624], [7.0, 2.511, 23.634], [5.073, 0.522, 19.471], [1.238, 0.505, 19.025], [0.898, 3.227, 17.189], [9.883, 0.959, 19.503], [6.217, 7.485, 17.731], [5.826, 2.448, 19.581], [1.246, 8.548, 19.583], [8.736, 4.379, 17.933], [0.603, 7.764, 23.205], [3.509, 3.789, 17.69], [2.075, 7.765, 21.813], [4.558, 9.513, 23.58], [8.442, 9.514, 22.1], [7.33, 2.582, 18.165], [7.026, 4.795, 14.466], [7.326, 7.764, 21.812], [1.75, 9.512, 23.63], [10.042, 7.61, 19.451], [9.807, 9.516, 23.575], [4.556, 6.018, 23.585], [9.624, 3.826, 15.347], [7.962, 3.108, 14.718], [5.337, 5.099, 13.748], [10.194, 7.492, 12.612], [10.649, 5.593, 16.397], [8.144, 9.37, 12.637], [3.894, 8.757, 12.568], [6.207, 4.322, 18.005], [3.558, 0.687, 18.083], [6.719, 0.618, 18.102], [6.131, 5.856, 12.164], [9.052, 1.408, 14.889], [0.535, 9.882, 13.807], [4.744, 3.616, 12.259], [10.534, 1.966, 16.06], [7.233, 2.141, 13.254], [2.086, 5.275, 15.838], [5.818, 1.641, 11.763], [2.842, 0.549, 13.215], [7.423, 10.423, 14.46], [1.182, 8.29, 17.096], [6.011, 6.014, 19.88], [10.302, 7.273, 14.808], [4.961, 6.757, 14.397], [2.204, 9.468, 18.283]]}, "notes_on_the_results": {"known_limit": "Where our DFT code holds a lanthanide's 4f shell in the core, it uses pslibrary's PAW files with an added f projector. That projector was set by agreement with VASP, so a repeat in VASP isn't wholly independent. "}, "run_times": ["melt and quench of 2 cells with the learned potential PET-MAD, 64 runs (168 atoms): 2,017 to 6,355 s each on 4 vCPUs (AMD EPYC, Intel Xeon).", "r²SCAN relaxation in our DFT code, 128 runs (168 atoms): 111 to 1,017 s each on 16 vCPUs (AMD EPYC, Intel Xeon).", "HSE06 single point in our DFT code, 4 runs (168 atoms): 610 to 1,222 s each on 16 vCPUs (AMD EPYC, Intel Xeon)."]}